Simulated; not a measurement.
{"formula": "CrRhIr2", "space_group": "Ama2", "property": "relaxed structure and formation energy", "method": {"name": "r²SCAN", "program": "dft", "known_error": "On magnetic metals in our tests, it missed measured formation enthalpies by 0.08 eV per atom and volumes by 2% on average. Its competing phases and elements may have used any of our builds. Put on one zero, their energies agreed within 0.13 meV per atom in nine of ten, but about one magnetic run in fifty ended in another state."}, "notes": ["A learned potential took the relaxation's first steps, and DFT finished it. No distortion of lower symmetry was looked for, except any that an order of spins or orbitals brings, so the crystal may be unstable against one.", "The values with spin–orbit coupling rest on a further run, with no atom moved and the spins started along c. All the others leave it out.", "The hull is built from a list of measured and predicted phases of these elements, in the same method. Most of those were relaxed by a learned potential and then loosely by DFT, which in a few left the potential's cell as it was.", "In our tests the cohesive energies of 22 transition metals missed by 0.4 eV per atom on average, and a compound carries its elements' errors in proportion.", "The states at the Fermi level are averaged over about 0.1 eV.", "A label such as Ir1 counts that element's sites, in the structure's order.", "The formation energy is relative to antiferromagnetic bcc Cr, fcc Rh and fcc Ir.", "Our list of phases has no other structure of this formula, so none was compared.", "r²SCAN puts the magnetic metals Cr, Fe and Co too low in energy beside many of their compounds, so one that has been made can seem unstable, most of all where that element is among its competing phases. In our tests, the formation energies of CoSb, Co₂P, Zr₂Co, HfCo₂, FeGe, FeSi and Cr₃Si lay about 0.1 to 0.2 eV per atom above measured ones, but those of Pt's alloys with Cr or Fe (CrPt₃, FePt, FePt₃ and Fe₃Pt) lay about as far below.", "A non-collinear magnetic order, of which none was calculated, may be lower.", "r²SCAN can give a metal moments that are too large, or that the real one lacks, and can choose the wrong order."], "caution": "Some of these results are doubtful; see the notes after them.", "values": {"formation_energy_eV_per_atom": -0.184, "energy_above_hull_meV_per_atom": 34, "cohesive_energy_eV_per_atom": 5.98, "band_gap_eV": 0.0, "states_at_fermi_level_per_eV_per_atom": 0.85, "unenhanced_sommerfeld_coefficient_mJ_per_K2_per_mol_of_atoms": 2.0, "density_g_per_cm3": 16.42, "volume_Å3_per_atom": 13.64, "magnetic_order": "antiferromagnetic", "kind_of_order_is_decided_in_this_method": false, "net_moment_μB_per_formula_unit": 0.0, "formation_energy_with_spin_orbit_eV_per_atom": -0.188, "band_gap_with_spin_orbit_eV": 0.0, "states_at_fermi_level_with_spin_orbit_per_eV_per_atom": 0.87, "dimensions_of_bonding": 3, "is_polar": true, "nearest_neighbours_Å": {"Cr–Ir": 2.65, "Cr–Rh": 2.65}, "neighbours": {"Cr": "8 Ir (4 at 2.65, 2 at 2.70 and 2 at 2.71 Å) and 4 Rh (2 at 2.65, 1 at 2.70 and 1 at 2.71 Å) [anticuboctahedron]", "Rh": "4 Cr (2 at 2.65, 1 at 2.70 and 1 at 2.71 Å), 2 Rh at 2.66 Å and 6 Ir (3 at 2.67, 1 at 2.69 and 2 at 2.73 Å) [anticuboctahedron]", "Ir1": "4 Cr (2 at 2.65, 1 at 2.70 and 1 at 2.71 Å), 4 Rh (2 at 2.67, 1 at 2.69 and 1 at 2.73 Å) and 4 Ir (3 at 2.67 and 1 at 2.74 Å) [anticuboctahedron]", "Ir2": "4 Cr (2 at 2.65, 1 at 2.70 and 1 at 2.71 Å), 6 Ir (5 at 2.67 and 1 at 2.74 Å) and 2 Rh at 2.67 and 2.73 Å [anticuboctahedron]"}, "shortest_distances_of_other_pairs_Å": {"Cr–Cr": 3.79}, "lowest_mixture_of_other_formulas": [{"formula": "CrIr3", "space_group": "Pm-3m", "share_of_atoms": 0.667, "formation_energy_eV_per_atom": -0.249, "structure_is_from": "the Materials Project"}, {"formula": "CrRh3", "space_group": "Pm-3m", "share_of_atoms": 0.333, "formation_energy_eV_per_atom": -0.155, "structure_is_from": "the Materials Project"}], "energy_above_that_mixture_meV_per_atom": 34}, "structure": {"cell": {"a": 4.305, "b": 9.38, "c": 5.403}, "sites": [["Cr", "4b", 0.25, 0.1675, 0], ["Rh", "4b", 0.25, 0.4164, 0.2524], ["Ir", "4b", 0.25, 0.1685, 0.5008], ["Ir", "4b", 0.25, 0.4156, 0.7469]], "relaxed_in": "r²SCAN", "before_relaxation": {"source": "a calculated one from the Open Quantum Materials Database", "space_group": "Ama2", "cell": {"a": 4.3, "b": 9.401, "c": 5.415}, "sites": [["Cr", "4b", 0.25, 0.167, 0], ["Rh", "4b", 0.25, 0.4161, 0.2531], ["Ir", "4b", 0.25, 0.1689, 0.5007], ["Ir", "4b", 0.25, 0.4156, 0.7468]]}}, "notes_on_the_results": {"notes": ["The relaxed crystal is itself among the listed phases, one from our own calculations.", "The magnetic order is undecided, since the lowest states are too close to rank with confidence.", "In its magnetic order, a distortion shifts atoms by up to 0.02 Å, which is averaged out in the structure that is given."]}, "run_times": {"relaxation_and_ground_state": ["The learned potential PET-OMat, first guess at the structure, which DFT may not use (8 atoms): 10 s on 4 vCPUs (AMD EPYC).", "r²SCAN single point, 2 runs (8 atoms, spin-polarised): 39 s (96 k-points) and 1.9 min (420 k-points, light settings) on 4 vCPUs (AMD EPYC).", "r²SCAN relaxation, 4 runs (spin-polarised): from 24 s (8 atoms, 360 k-points, 5 steps) to 55 s (16 atoms, 180 k-points, 7 steps) on 16 vCPUs (AMD EPYC), summing to 2.4 min.", "r²SCAN single point, 5 runs (8 atoms, light settings): from 20 s (420 k-points) to 41 s (512 k-points, spin-polarised) on 4 vCPUs (AMD EPYC), summing to 2.8 min.", "r²SCAN single point, 14 runs (spin-polarised): from 16 s (8 atoms, 420 k-points, light settings) to 87 s (32 atoms, 128 k-points, light settings) on 16 vCPUs (AMD EPYC), summing to 7.7 min.", "r²SCAN single point with band energies (16 atoms, 432 k-points, bands at 287 k-points, spin-polarised): 88 s on 16 vCPUs (AMD EPYC).", "r²SCAN single point with density of states (16 atoms, 108 k-points, 864-point k-mesh for the density of states, spin-polarised): 55 s on 16 vCPUs (AMD EPYC).", "r²SCAN+SOC single point with density of states (16 atoms, 108 k-points, 864-point k-mesh for the density of states): 12 min on 16 vCPUs (AMD EPYC).", "Together these used 7.0 vCPU-hours."]}}